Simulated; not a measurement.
{"formula": "Ca2ScHfBi4", "space_group": "P2/m", "property": "plasma frequency and Fermi velocity", "method": {"name": "r²SCAN+rVV10", "program": "The DFT code and BoltzTraP2 26.3.1", "known_error": "In our tests on 28 metals, its plasma frequencies missed the measured ones by 13% in the median and were mostly too high, most of all in the magnets Fe and FeSn, at 1.7 and 2.6 times the measured."}, "notes": ["BoltzTraP2 interpolated the bands from 257 irreducible k-points. The sums over the Fermi surface are at 300 K, without spin–orbit coupling. The plasma frequency is Drude's, unscreened. All electrons are taken to have one mean free path λ, which isn't calculated. Correlations that make electrons heavier are left out."], "values": {"plasma_frequency_eV": 2.95, "rms_fermi_velocity_1e5_m_per_s": 6.28, "resistivity_times_mean_free_path_1e-16_ohm_m2": 37.6, "lowest_plasma_frequency_eV": 2.26, "highest_plasma_frequency_eV": 3.25, "resistivity_times_mean_free_path_along_best_axis_1e-16_ohm_m2": 30.2, "resistivity_times_mean_free_path_along_worst_axis_1e-16_ohm_m2": 72.6}, "structure": {"cell": {"a": 7.441, "b": 4.295, "c": 7.818, "beta": 108.43}, "sites": [["Ca", "1a", 0, 0, 0], ["Ca", "1e", 0.5, 0.5, 0], ["Sc", "1f", 0, 0.5, 0.5], ["Hf", "1g", 0.5, 0, 0.5], ["Bi", "2m", 0.2444, 0, 0.7263], ["Bi", "2n", 0.2601, 0.5, 0.2742]], "relaxed_in": "r²SCAN+rVV10", "starting_structure": "a calculated one from the Alexandria database"}, "ground_state": {"method": "r²SCAN+rVV10", "program": "dft", "energy_above_hull_meV_per_atom": 10, "magnetic_order": "none"}, "notes_on_the_results": {"notes": ["The plasma frequency is 3.25 eV along a, 3.23 along b and 2.26 normal to the ab plane, with a root mean square of 2.95. On their own k-mesh, these sums have 0.25 states per eV and atom at the Fermi level.", "The resistivity times λ is 30.2 × 10⁻¹⁶ Ω m² along b, 30.3 along a and 72.6 normal to the ab plane, with a harmonic mean of 37.6."]}, "run_times": {"this_property": ["r²SCAN+rVV10 single point with band energies, 3 runs (8 atoms, 200 k-points): from 13 s (bands at 98 k-points) to 18 s (bands at 320 k-points) on 16 vCPUs (AMD EPYC), summing to 46 s.", "BoltzTraP2, band interpolation and Boltzmann transport, 2 runs (8 atoms, 4 bands): 4 s (98 irreducible k-points) and 5 s (257 irreducible k-points) on 4 vCPUs (AMD EPYC).", "Together these used 13 vCPU-minutes."]}}